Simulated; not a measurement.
{"formula": "V3Ga2Al", "space_group": "Cmmm", "property": "magnetocrystalline anisotropy and orbital moments", "method": {"name": "r²SCAN with spin–orbit coupling, in the projected form, by second variation, summed by tetrahedra", "program": "dft", "known_error": "On 20 ferromagnetic metals in our tests, given their measured structures and orders, it had the measured easy direction for 16 and the anisotropy constant within a factor of two for 10, but another order can reverse its sign. r²SCAN has no unique form for spins that can tilt. On 60 random magnets with small cells, in the DFT code but with smearing, older PAW data and coarser k-meshes, the spin–orbit part in its multicollinear form, which we trust less, differed from the projected form's by a median of 21%, and had the other sign for 6. In the projected form, second variation came within 10% of self-consistent runs for 56 of the 58 of those that had both."}, "notes": ["In the calculated order, spins are opposed in all of the V2–V2 pairs at 2.71 Å and in all of the V1–V2 pairs at 2.74 Å. An element's sites are numbered as they come in the structure. The real crystal's pattern can be another.", "The anisotropy is for 0 K, and includes the dipolar energy. We haven't tested the orbital moments against measurements.", "The remaining notes are on the crystal's structure and ground state.", "r²SCAN can give a metal moments that are too large, or that the real one lacks, and can choose the wrong order.", "r²SCAN's large moments on V made several metals' volumes over 5% too large in our tests."], "values": {"anisotropy_constant_MJ_per_m3": 0.49, "anisotropy_energy_meV_per_magnetic_atom": 0.089, "easy_axis": "c", "direction_is_clear_of_the_k_point_error": true, "orbital_moments_μB": {"spins along c": {"V1": -0.02, "V2": -0.022}, "spins along b": {"V1": -0.015, "V2": -0.016}}}, "structure": {"cell": {"a": 3.843, "b": 11.618, "c": 3.885}, "sites": [["V", "2a", 0, 0, 0], ["V", "4i", 0, 0.3324, 0], ["Ga", "4j", 0, 0.1656, 0.5], ["Al", "2c", 0.5, 0, 0.5]], "relaxed_in": "r²SCAN", "starting_structure": "a calculated one from the Alexandria database"}, "ground_state": {"method": "r²SCAN", "program": "dft", "energy_above_hull_meV_per_atom": null, "magnetic_order": "antiferromagnetic"}, "notes_on_the_results": {"notes": ["Spin–orbit coupling is added to the collinear state by second variation. In r²SCAN the spin moments within atomic spheres are V1 ±1.72, V2 ±1.74 μB.", "The easiest direction is c. Spins along b cost 0.089 meV per magnetic atom more, and along a, the hardest, 0.091. The barrier between the first two is K = 0.49 MJ/m³.", "In meV per magnetic atom, the energy along b less that along c is made of +0.071 from spin–orbit coupling in second variation with smearing, +0.002 from removing the smearing and +0.017 from the dipolar fields between the atoms (without a sample's shape). Half the change in each element's spin–orbit energy is V +0.058, Ga +0.012, Al +0.001. That splits what two elements cause together equally between them, and would add up to the first part if second order were exact.", "Orbital moments are means over a site's atoms, projected on orthogonalised (Löwdin) atomic orbitals, in second variation, and positive where parallel to the atom's spin.", "The dipolar part is summed over the spin density of the run without spin–orbit coupling. It leaves out each atom's field on itself, taking an atom to be all the points that lie nearest to it. With touching spheres as the atoms, it would be +0.019 meV per magnetic atom, in place of +0.017.", "In its projected form, r²SCAN sees the spin density only along the direction that is being tested, so a tilt of the spins away from that direction has no exchange field.", "The finest k-mesh has 2,400 points. The directions' energies are summed on it by tetrahedra, which have no smearing but converge more slowly with the k-mesh. The density, the spin and orbital moments and the elements' shares have a Gaussian smearing of 0.1 eV. The PAW data and the cutoff, of 429 eV, are the defaults of the DFT code.", "The remaining notes are on the crystal's structure and ground state.", "The energy above the hull isn't given."]}, "run_times": {"this_property": ["r²SCAN single point (12 atoms, 300 k-points, spin-polarised): 93 s on 4 vCPUs (Intel Xeon).", "NumPy and SciPy, dipolar sum over the spin density: 10 s on 4 vCPUs (Intel Xeon).", "r²SCAN single point with force-theorem magnetic anisotropy, continued from the converged state (12 atoms, 300 k-points, 2,400-point k-mesh for the non-self-consistent bands, spin-polarised): 10 min on 4 vCPUs (Intel Xeon).", "Together these used 47 vCPU-minutes."]}}